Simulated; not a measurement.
{"formula": "Zr5Sn2Si2", "space_group": "Cmce", "property": "Mössbauer parameters", "of": {"nucleus": "119Sn"}, "method": {"name": "r²SCAN", "program": "dft", "known_error": "In our tests its isomer shifts missed 27 measured ones by 0.12 mm/s on average, and its splittings were typically a quarter off, and too large for tin(II)."}, "notes": ["The parameters are for atoms at rest. Velocities are for the γ ray of 23.87 keV. The splitting has the sign of eQVzz, for the excited level's tabulated quadrupole moment Q of −132 mb (Stone, IAEA, INDC(NDS)-0833, 2021).", "The isomer shift is against CaSnO₃ or SnO₂, from the density at the nucleus by a straight line that is fitted to the measured shifts of 27 sites. How well it ranks similar crystals hasn't been tested.", "Spin–orbit coupling is left out, which can move the gradients at and beside Sn. In our tests it moved some heavy elements' by next to nothing, and Bi's in Bi₂Se₃ by over half."], "values": {"sites": {"Sn": {"isomer_shift_mm_per_s": 1.89, "quadrupole_splitting_mm_per_s": -1.35, "Vzz_1e21_V_per_m2": 15.9, "asymmetry": 0.4, "Vzz_axis": "at 87° to its shortest bond (to Zr)"}}}, "structure": {"cell": {"a": 14.348, "b": 7.302, "c": 7.202}, "sites": [["Zr", "4a", 0, 0, 0], ["Zr", "16g", 0.1228, 0.1708, 0.3277], ["Sn", "8d", 0.2137, 0, 0], ["Si", "8f", 0, 0.1227, 0.6227]], "relaxed_in": "r²SCAN", "starting_structure": "a calculated one from the Alexandria database"}, "ground_state": {"method": "r²SCAN", "program": "dft", "energy_above_hull_meV_per_atom": 64, "magnetic_order": "none"}, "notes_on_the_results": {"notes": ["By Löwdin's projections, Sn's valence shell holds 1.38 s and 3.09 p electrons, of which the p orbital along the axis of Vzz holds 0.93 electrons, and the two across it 1.08 each on average. These counts move charge from anions to cations, so they compare only between sites with like neighbours, and to about 0.03 electron. In our tests an imbalance of under 0.2 electron followed the gradient poorly. In a few test crystals an s electron was worth about +3.6 mm/s of shift, and a p electron −0.4."]}, "run_times": {"this_property": ["r²SCAN single point with electric field gradients, 2 runs (18 atoms): 14 s (256 k-points) and 19 s (560 k-points) on 16 vCPUs (AMD EPYC).", "r²SCAN single point (18 atoms, 256 k-points): 22 s on 16 vCPUs (AMD EPYC).", "Together these used 15 vCPU-minutes."]}}